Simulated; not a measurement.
{"formula": "TeSe2", "space_group": "C2", "property": "vacancy", "of": {"defect": "Se vacancy", "charge": 0}, "method": {"name": "r²SCAN+rVV10 supercell, relaxed in a fixed cell", "program": "dft", "known_error": "In 25 pure metals the vacancy's energy was 0.3 eV from the measured one on average and up to 1.1 eV off, and five vacancies other than O's in compounds with a gap were 0.2 to 1.1 eV too low; no alloy or metallic compound was checked, and of magnetic compounds only two oxides, whose O vacancies were 0.3 and 0.9 eV too high."}, "notes": ["It is in a supercell of 60 atoms that repeats every 12.5 Å.", "In the compound the chemical potential of Se is at most its element's, and wherever it is lower, the vacancy costs less by as much.", "Only the neutral defect was calculated, though in a crystal with a gap a charged one may cost less.", "The values leave out spin–orbit coupling.", "The remaining notes are on the crystal's structure and ground state.", "Without spin–orbit coupling, a narrow gap in r²SCAN+rVV10 of a compound of Sb, Te, Hg or Tl can be too wide as well as too narrow."], "structure": {"cell": {"a": 7.6, "b": 4.257, "c": 5.345, "beta": 91.11}, "sites": [["Te", "2a", 0, 0, 0], ["Se", "4c", 0.1157, 0.6172, 0.6599]], "relaxed_in": "r²SCAN+rVV10", "starting_structure": "a calculated one from the Materials Project"}, "values": {"formation_energy_with_its_atom_put_in_its_element_eV": 1.31, "the_same_with_no_atom_moved_eV": 1.49, "element_as": "trigonal Se (space group P3_121)", "change_of_net_moment_muB": 0.0}, "ground_state": {"method": "r²SCAN+rVV10", "program": "dft", "energy_above_hull_meV_per_atom": 0, "magnetic_order": "none"}, "notes_on_the_results": {"notes": ["Relaxing moves the nearest atoms: 1 Se by 0.26 Å inwards; 1 Te by 0.11 Å inwards.", "The crystal's gap in r²SCAN+rVV10 is 0.76 eV, and the vacancy leaves 2.0 empty states in it, about 0.3 eV above the valence band.", "A learned potential (PET-OMat) gave DFT its first guess, and found no other low minimum by pushing the atoms around this vacancy."]}, "run_times": {"this_property": ["The learned potential PET-OMat, relaxations of a supercell with a vacancy (59 atoms, 1 defect position): 60 s on 16 vCPUs (AMD EPYC).", "r²SCAN+rVV10 relaxation in a fixed cell, 2 runs (5 k-points): 69 s (60 atoms, 5 steps) and 1.9 min (59 atoms, 9 steps) on 16 vCPUs (Intel Xeon).", "r²SCAN+rVV10 single point, 4 runs (59 atoms): from 27 s (5 k-points) to 2.6 min (5 k-points, spin-polarised) on 16 vCPUs, summing to 5.2 min.", "r²SCAN+rVV10 single point, 2 runs (3 atoms): 4 s (100 k-points) and 10 s (240 k-points) on 4 vCPUs (Intel Xeon).", "Together these used 2.5 vCPU-hours.", "Its runs, timed or not, include those on the perfect crystal, but not any shared ones behind its element's energy."]}}